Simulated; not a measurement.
{"material": "Si₀.₆₂₅Ge₀.₃₇₅/Ge on Ge(001)", "family": "junctions of silicon, germanium and tin", "design": {"substrate": "Ge", "face": "001", "first": "Si0.625Ge0.375", "second": "Ge"}, "junction": "Si₀.₆₂₅Ge₀.₃₇₅/Ge on Ge(001)", "substrate": "Ge", "face": "001", "method": "VASP. Each layer is strained to the substrate's lattice and relaxed in r²SCAN+rVV10. Its band edges are HSE06's, plus the shift that spin–orbit coupling gives the valence edge in r²SCAN. A superlattice of the two, relaxed in r²SCAN, lines them up. An alloy's conduction edge is the centre of its lowest unfolded valley. Its valence edge comes from the centre of its cell's three top levels, split again by the standard three-band formula, with its parents' calculated splitting under this strain and the cell's own strength of spin–orbit coupling.", "check_against_measurements": {"summary": "Against 19 measured junctions on (001), the barrier for holes missed by 0.10 eV on average, which passed narrowly. Most were measured by only one laboratory each, 17 have pure silicon as one side, and only three differ in tin, by up to 10%. The four barriers for electrons all join silicon to alloys with at most 35% germanium, so those in germanium-rich or tin alloys are unchecked, as are junctions of germanium with its tin alloys, the (110) face and the gaps.", "properties": {"barrier for holes": {"bar": "met", "least_change_taken_as_resolved": "0.2 eV"}, "barrier for electrons": {"bar": "missed, with only four measured junctions against the six needed, though those were 0.05 eV off on average", "least_change_taken_as_resolved": "0.2 eV"}}}, "limits": "The atoms are at rest and the interfaces abrupt. Each layer is taken as coherent and uniform, whether or not it could be grown so. This method's gaps are mostly too small, by up to about 0.3 eV in cubic III–V compounds, 0.5 in cubic II–VI ones and 0.9 in ZnO, so it can close a narrow gap that is really open. Against the centre of the top levels in cells of 256 atoms, in r²SCAN without spin–orbit coupling, an alloy's valence edge was mostly within 0.04 eV, but up to 0.12 too low in alloys of very unlike anions, whose highest, partly localised level lay up to 0.18 above it. The small cell also mixes the valleys, so the conduction edge can lie 0.3 eV above the cell's lowest level, and is then uncertain by about 0.1.", "definition": "A barrier is the step in energy that a carrier meets in passing from the first layer into the second, as the mean of the superlattice's two interfaces. For electrons it is the second layer's conduction edge less the first's, and for holes the first layer's valence edge less the second's.", "barriers_eV": {"HSE06": {"electrons": 0.459, "holes": -0.261}, "HSE06 with spin–orbit coupling": {"electrons": 0.459, "holes": -0.346}}, "alignment_as_calculated": "of type II, with electrons in the first layer and holes in the second, whose edges lie 0.26 eV apart", "first_layer": {"material": "Si0.625Ge0.375", "cell": "one special quasirandom structure of 32 atoms", "unstrained_a_by_Vegards_law_A": 5.514, "mean_strain_in_plane_percent": 2.47, "strain_along_growth_axis_percent": -2.09, "mean_tensile_stress_in_plane_GPa": 4.1, "mean_bond_lengths_A": {"Ge–Ge": 2.461, "Si–Ge": 2.419, "Si–Si": 2.384}, "band_gap_eV": {"HSE06": 0.614, "HSE06 with spin–orbit coupling": 0.602}, "HSE06_valleys_above_conduction_edge_eV": {"Δ": [0.44, 0.43, 0.0], "X": [0.53, 0.51, 0.18], "L": [0.66, 0.67, 0.66, 0.66], "Γ": [1.73]}, "splitting_of_top_two_valence_bands_from_its_parents_under_this_strain_eV": 0.281, "small_cells_own_highest_level_above_the_valence_edge_eV": -0.002, "structure_before_relaxing": {"cell_A": [[7.99, 0.0, 0.0], [0.0, 7.99, 0.0], [0.0, 0.0, 10.778]], "symbols": ["Si", "Si", "Si", "Si", "Si", "Si", "Si", "Ge", "Si", "Si", "Si", "Si", "Si", "Si", "Ge", "Ge", "Ge", "Si", "Si", "Si", "Ge", "Si", "Ge", "Ge", "Ge", "Ge", "Ge", "Si", "Ge", "Ge", "Si", "Si"], "positions_A": [[0.0, 0.0, 0.674], [1.998, 0.0, 2.021], [1.998, 1.998, 3.368], [0.0, 1.998, 4.716], [0.0, 0.0, 6.063], [1.998, 0.0, 7.41], [1.998, 1.998, 8.757], [0.0, 1.998, 10.105], [0.0, 3.995, 0.674], [1.998, 3.995, 2.021], [1.998, 5.993, 3.368], [0.0, 5.993, 4.716], [0.0, 3.995, 6.063], [1.998, 3.995, 7.41], [1.998, 5.993, 8.757], [0.0, 5.993, 10.105], [3.995, 0.0, 0.674], [5.993, 0.0, 2.021], [5.993, 1.998, 3.368], [3.995, 1.998, 4.716], [3.995, 0.0, 6.063], [5.993, 0.0, 7.41], [5.993, 1.998, 8.757], [3.995, 1.998, 10.105], [3.995, 3.995, 0.674], [5.993, 3.995, 2.021], [5.993, 5.993, 3.368], [3.995, 5.993, 4.716], [3.995, 3.995, 6.063], [5.993, 3.995, 7.41], [5.993, 5.993, 8.757], [3.995, 5.993, 10.105]]}, "structure_after_relaxing": {"cell_A": [[7.99, 0.0, 0.0], [0.0, 7.99, 0.0], [0.0, 0.0, 10.797]], "symbols": ["Si", "Si", "Si", "Si", "Si", "Si", "Si", "Ge", "Si", "Si", "Si", "Si", "Si", "Si", "Ge", "Ge", "Ge", "Si", "Si", "Si", "Ge", "Si", "Ge", "Ge", "Ge", "Ge", "Ge", "Si", "Ge", "Ge", "Si", "Si"], "positions_A": [[0.008, 0.004, 0.729], [1.972, -0.007, 2.062], [1.987, 1.993, 3.374], [0.004, 1.99, 4.73], [0.008, -0.002, 6.07], [1.971, 0.024, 7.406], [1.982, 1.993, 8.725], [0.039, 1.991, 10.151], [0.029, 3.993, 0.702], [1.972, 4.003, 2.059], [1.983, 5.997, 3.38], [0.038, 5.998, 4.751], [0.028, 3.995, 6.043], [1.971, 3.97, 7.405], [2.008, 5.997, 8.746], [-0.019, 6.001, 10.157], [3.988, -0.022, 0.706], [6.019, 0.025, 2.043], [6.003, 1.972, 3.4], [3.991, 1.988, 4.676], [3.986, 0.003, 6.061], [6.018, -0.029, 7.402], [6.009, 1.972, 8.751], [3.959, 1.99, 10.093], [3.966, 4.019, 0.676], [6.019, 3.968, 2.04], [6.008, 6.018, 3.408], [3.959, 6.0, 4.698], [3.964, 3.99, 6.032], [6.018, 4.026, 7.401], [5.982, 6.019, 8.773], [4.012, 6.002, 10.101]]}}, "second_layer": {"material": "Ge", "cell": "four atoms", "unstrained_a_by_Vegards_law_A": 5.65, "mean_strain_in_plane_percent": 0.0, "strain_along_growth_axis_percent": 0.0, "mean_tensile_stress_in_plane_GPa": -0.0, "mean_bond_lengths_A": {"Ge–Ge": 2.447}, "band_gap_eV": {"HSE06": 0.812, "HSE06 with spin–orbit coupling": 0.716}, "HSE06_valleys_above_conduction_edge_eV": {"L": [-0.0, -0.0, 0.0, 0.0], "Γ": [0.09], "Δ": [0.24, 0.24, 0.24], "X": [0.44, 0.44, 0.44]}, "r2SCAN_splitting_of_top_two_valence_bands_eV": 0.0, "structure_before_relaxing": {"cell_A": [[3.995, 0.0, 0.0], [0.0, 3.995, 0.0], [0.0, 0.0, 5.65]], "symbols": ["Ge", "Ge", "Ge", "Ge"], "positions_A": [[0.0, 0.0, 0.706], [1.998, 0.0, 2.119], [1.998, 1.998, 3.531], [0.0, 1.998, 4.944]]}, "structure_after_relaxing": {"cell_A": [[3.995, 0.0, 0.0], [0.0, 3.995, 0.0], [0.0, 0.0, 5.65]], "symbols": ["Ge", "Ge", "Ge", "Ge"], "positions_A": [[0.0, 0.0, 0.706], [1.998, 0.0, 2.119], [1.998, 1.998, 3.531], [0.0, 1.998, 4.944]]}}, "superlattice_before_relaxing": {"cell_A": [[7.99, 0.0, 0.0], [0.0, 7.99, 0.0], [0.0, 0.0, 33.146]], "symbols": ["Si", "Si", "Si", "Si", "Si", "Si", "Si", "Ge", "Si", "Si", "Si", "Si", "Si", "Si", "Ge", "Ge", "Ge", "Si", "Si", "Si", "Ge", "Si", "Ge", "Ge", "Ge", "Ge", "Ge", "Si", "Ge", "Ge", "Si", "Si", "Si", "Si", "Si", "Si", "Si", "Si", "Si", "Si", "Ge", "Si", "Si", "Si", "Ge", "Ge", "Ge", "Si", "Ge", "Ge", "Ge", "Ge", "Ge", "Ge", "Ge", "Ge", "Ge", "Ge", "Ge", "Ge", "Ge", "Ge", "Ge", "Ge", "Ge", "Ge", "Ge", "Ge", "Ge", "Ge", "Ge", "Ge", "Ge", "Ge", "Ge", "Ge", "Ge", "Ge", "Ge", "Ge", "Ge", "Ge", "Ge", "Ge", "Ge", "Ge", "Ge", "Ge", "Ge", "Ge", "Ge", "Ge", "Ge", "Ge", "Ge", "Ge"], "positions_A": [[0.008, 0.004, 0.729], [1.972, 7.983, 2.062], [1.987, 1.993, 3.374], [0.004, 1.99, 4.73], [0.008, 7.988, 6.07], [1.971, 0.024, 7.406], [1.982, 1.993, 8.725], [0.039, 1.991, 10.151], [0.029, 3.993, 0.702], [1.972, 4.003, 2.059], [1.983, 5.997, 3.38], [0.038, 5.998, 4.751], [0.028, 3.995, 6.043], [1.971, 3.97, 7.405], [2.008, 5.997, 8.746], [7.971, 6.001, 10.157], [3.988, 7.968, 0.706], [6.019, 0.025, 2.043], [6.003, 1.972, 3.4], [3.991, 1.988, 4.676], [3.986, 0.003, 6.061], [6.018, 7.962, 7.402], [6.009, 1.972, 8.751], [3.959, 1.99, 10.093], [3.966, 4.019, 0.676], [6.019, 3.968, 2.04], [6.008, 6.018, 3.408], [3.959, 6.0, 4.698], [3.964, 3.99, 6.032], [6.018, 4.026, 7.401], [5.982, 6.019, 8.773], [4.012, 6.002, 10.101], [0.008, 0.004, 11.526], [1.972, 7.983, 12.859], [1.987, 1.993, 14.171], [0.004, 1.99, 15.527], [0.029, 3.993, 11.499], [1.972, 4.003, 12.856], [1.983, 5.997, 14.177], [0.038, 5.998, 15.548], [3.988, 7.968, 11.503], [6.019, 0.025, 12.84], [6.003, 1.972, 14.197], [3.991, 1.988, 15.473], [3.966, 4.019, 11.473], [6.019, 3.968, 12.837], [6.008, 6.018, 14.205], [3.959, 6.0, 15.495], [7.99, 7.99, 16.902], [1.998, 7.99, 18.314], [1.998, 1.998, 19.727], [7.99, 1.998, 21.139], [7.99, 7.99, 22.552], [1.998, 7.99, 23.964], [1.998, 1.998, 25.377], [7.99, 1.998, 26.789], [7.99, 7.99, 28.202], [1.998, 7.99, 29.614], [1.998, 1.998, 31.027], [7.99, 1.998, 32.439], [7.99, 3.995, 16.902], [1.998, 3.995, 18.314], [1.998, 5.993, 19.727], [7.99, 5.993, 21.139], [7.99, 3.995, 22.552], [1.998, 3.995, 23.964], [1.998, 5.993, 25.377], [7.99, 5.993, 26.789], [7.99, 3.995, 28.202], [1.998, 3.995, 29.614], [1.998, 5.993, 31.027], [7.99, 5.993, 32.439], [3.995, 7.99, 16.902], [5.993, 7.99, 18.314], [5.993, 1.998, 19.727], [3.995, 1.998, 21.139], [3.995, 7.99, 22.552], [5.993, 7.99, 23.964], [5.993, 1.998, 25.377], [3.995, 1.998, 26.789], [3.995, 7.99, 28.202], [5.993, 7.99, 29.614], [5.993, 1.998, 31.027], [3.995, 1.998, 32.439], [3.995, 3.995, 16.902], [5.993, 3.995, 18.314], [5.993, 5.993, 19.727], [3.995, 5.993, 21.139], [3.995, 3.995, 22.552], [5.993, 3.995, 23.964], [5.993, 5.993, 25.377], [3.995, 5.993, 26.789], [3.995, 3.995, 28.202], [5.993, 3.995, 29.614], [5.993, 5.993, 31.027], [3.995, 5.993, 32.439]]}, "superlattice_after_relaxing": {"cell_A": [[7.99, 0.0, 0.0], [0.0, 7.99, 0.0], [0.0, 0.0, 33.146]], "symbols": ["Si", "Si", "Si", "Si", "Si", "Si", "Si", "Ge", "Si", "Si", "Si", "Si", "Si", "Si", "Ge", "Ge", "Ge", "Si", "Si", "Si", "Ge", "Si", "Ge", "Ge", "Ge", "Ge", "Ge", "Si", "Ge", "Ge", "Si", "Si", "Si", "Si", "Si", "Si", "Si", "Si", "Si", "Si", "Ge", "Si", "Si", "Si", "Ge", "Ge", "Ge", "Si", "Ge", "Ge", "Ge", "Ge", "Ge", "Ge", "Ge", "Ge", "Ge", "Ge", "Ge", "Ge", "Ge", "Ge", "Ge", "Ge", "Ge", "Ge", "Ge", "Ge", "Ge", "Ge", "Ge", "Ge", "Ge", "Ge", "Ge", "Ge", "Ge", "Ge", "Ge", "Ge", "Ge", "Ge", "Ge", "Ge", "Ge", "Ge", "Ge", "Ge", "Ge", "Ge", "Ge", "Ge", "Ge", "Ge", "Ge", "Ge"], "positions_A": [[0.003, 0.006, 0.707], [1.961, 7.993, 2.052], [1.981, 1.991, 3.379], [0.003, 1.989, 4.736], [0.008, 7.987, 6.072], [1.971, 0.025, 7.407], [1.981, 1.993, 8.725], [0.041, 1.99, 10.158], [0.03, 3.99, 0.686], [1.962, 3.993, 2.061], [1.98, 5.999, 3.369], [0.04, 5.999, 4.751], [0.03, 3.996, 6.044], [1.972, 3.97, 7.404], [2.008, 5.997, 8.747], [7.972, 6.002, 10.163], [3.992, 7.993, 0.721], [6.028, 0.024, 2.043], [6.009, 1.971, 3.399], [3.992, 1.987, 4.672], [3.986, 0.003, 6.059], [6.018, 7.96, 7.403], [6.01, 1.971, 8.753], [3.957, 1.989, 10.094], [3.964, 3.993, 0.698], [6.029, 3.969, 2.041], [6.01, 6.019, 3.409], [3.957, 6.001, 4.692], [3.963, 3.99, 6.028], [6.018, 4.027, 7.4], [5.983, 6.019, 8.776], [4.012, 6.003, 10.101], [0.01, 0.004, 11.538], [1.975, 7.981, 12.873], [1.996, 1.998, 14.177], [0.005, 1.993, 15.505], [0.029, 3.994, 11.507], [1.976, 4.005, 12.862], [1.991, 5.993, 14.197], [0.028, 5.997, 15.539], [3.986, 7.967, 11.506], [6.015, 0.027, 12.844], [5.993, 1.971, 14.204], [3.989, 1.992, 15.497], [3.966, 4.02, 11.474], [6.016, 3.967, 12.842], [6.0, 6.02, 14.207], [3.967, 5.997, 15.522], [8.0, 7.997, 16.883], [2.001, 7.997, 18.307], [1.999, 1.999, 19.721], [7.989, 1.998, 21.129], [7.989, 7.99, 22.544], [1.998, 7.99, 23.96], [1.998, 1.998, 25.378], [7.989, 1.998, 26.792], [7.989, 7.989, 28.204], [1.994, 7.989, 29.617], [1.989, 1.992, 31.031], [8.0, 1.995, 32.473], [7.995, 3.988, 16.875], [2.001, 3.989, 18.297], [1.999, 5.991, 19.71], [7.99, 5.992, 21.126], [7.989, 3.996, 22.545], [1.998, 3.995, 23.96], [1.999, 5.993, 25.377], [7.989, 5.992, 26.79], [7.99, 3.997, 28.207], [1.994, 3.996, 29.626], [1.987, 5.999, 31.039], [7.994, 5.996, 32.483], [3.985, 7.995, 16.874], [5.99, 7.991, 18.288], [5.991, 1.998, 19.708], [3.997, 1.998, 21.131], [3.996, 7.99, 22.545], [5.993, 7.99, 23.962], [5.992, 1.998, 25.377], [3.996, 1.998, 26.796], [3.997, 7.99, 28.211], [5.997, 7.991, 29.629], [6.002, 1.998, 31.048], [3.986, 1.993, 32.436], [3.991, 3.991, 16.866], [5.99, 3.994, 18.287], [5.992, 5.992, 19.706], [3.996, 5.992, 21.127], [3.997, 3.996, 22.545], [5.993, 3.996, 23.962], [5.992, 5.992, 25.376], [3.997, 5.992, 26.795], [3.996, 3.996, 28.214], [5.997, 3.995, 29.629], [6.004, 5.993, 31.048], [3.992, 5.998, 32.442]]}, "run_times": ["r²SCAN+rVV10 relaxation of a strained layer in VASP, 2 runs (4 to 32 atoms): 76 to 1,120 s each on 16 vCPUs (Intel Xeon).", "r²SCAN and HSE06 levels of a strained layer in VASP, 2 runs (4 to 32 atoms): 237 to 1,381 s each on 16 vCPUs (AMD EPYC, Intel Xeon).", "r²SCAN levels of a strained layer, without and with spin–orbit coupling, in VASP, 2 runs (4 to 32 atoms): 44 to 457 s each on 16 vCPUs (AMD EPYC, Intel Xeon).", "r²SCAN relaxation of the superlattice in VASP (96 atoms): 1,101 s on 60 vCPUs (AMD EPYC)."]}